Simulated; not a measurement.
{"material": "Hf₄CuSi₄ on BeTe(001)", "family": "metallic compounds on III–V and II–VI semiconductors", "design": {"semiconductor": "BeTe", "face": "(001)", "contact": "Hf4CuSi4"}, "name": "Hf₄CuSi₄ on BeTe(001)", "semiconductor": "BeTe", "semiconductor_face": "(001)", "contact": "Hf4CuSi4", "contact_structure": "relaxed from COD 7213544", "contact_space_group": "C2/m", "spin": "none, so any magnetic order is left out", "terminating_element": null, "segregated_element": null, "method": "Periodic cells of alternating semiconductor and contact, each with two interfaces and its own orientation of the contact, which takes the strain. The learned potential PET-MAD chose each cell's endings and arrangement. Our DFT code then relaxed all but the semiconductor's middle in r²SCAN (PAW, 480 eV). A barrier joins r²SCAN's Fermi level to the bulk's HSE06 band edges through the electrostatic potential in that middle, with spin–orbit coupling in the valence edge. It and the interface energy are means of the cell's two interfaces. The interface energy is against the bulk semiconductor and the strained contact, whose strain energy is the learned potential's, at the chemical potentials given, which are in the middle of any range that is left free, and against the pure element for any added atoms. That with no reservoir has each cell at the potentials that favour it least, of those that the two crystals allow. A relaxation has settled once its forces are under 0.12 eV/Å and the next step promises under 0.03 eV, or once they are under 0.35 eV/Å and two steps have gained under 0.03 eV.", "check_against_measurements": {"summary": "This method failed its comparison with measurements on such contacts. Against 47 published barriers of cleanly laid contacts on III–V crystals, nearly all pure metals and two on an antimony-covered face, it was 0.30 eV off (root mean square), and 0.19 eV too low on average. The difference between two contacts on one crystal was 0.22 eV off, which is worse than the 0.17 eV of predicting none, though the difference between two semiconductors under one metal did beat that. These compounds, the ordered alloys and interface energies are unchecked. So these values are this method's, and aren't known to be a real contact's.", "properties": {}}, "notes": ["with one cell, the barrier is that of the arrangement found, and another search could give a different one", "every interface is clean and at 0 K; the search lets the outer 3 to 4 Å of each crystal mix, which for a reactive metal can take up most or all of the contact, as that may be only 11 Å thick", "the search is short and can miss the lowest arrangement, and the barriers have no image lowering or band bending", "the k-mesh is shifted to leave out the zone's centre, so states at a band's very edge aren't sampled; a negative barrier means that the Fermi level lies in the band, and its size is rough", "VASP supplied the band edges' small steps from the k-mesh to the true extrema, and the spin–orbit shift", "the comparison with measurements above has no II–VI crystal; in a separate one, electron barriers on ZnS, ZnTe and CdTe were nearly 0.4 eV too low"], "caution": "Some of these results are doubtful; see the notes after them.", "electron_barrier_eV": 1.72, "hole_barrier_eV": 0.69, "hse06_band_gap_eV": 2.41, "interface_energy_J_per_m2": 1.14, "interface_energy_with_no_reservoir_J_per_m2": 2.0, "values_are": "means over the cells", "cells_without_a_result": 0, "barrier_standard_error_eV": 0.14, "barrier_standard_error_is": "from the 0.14 eV by which such a contact's cells usually scatter", "chemical_potentials_against_the_elements_eV": {"Be": -0.47, "Te": -0.47, "Hf": -0.6, "Cu": -2.38, "Si": -0.6}, "cells": [{"contact_face": "(100)", "contact_strains_percent": [5.5, -5.7], "area_angstrom2": 96.1, "formula": "Be48Cu9Hf42Si36Te55", "electron_barrier_eV": 1.72, "hole_barrier_eV": 0.69, "interface_energy_J_per_m2": 1.14, "rough_electron_barriers_at_the_semiconductors_upper_and_lower_faces_from_the_field_in_its_middle_eV": [1.85, 1.6], "k_mesh": [4, 4, 1], "largest_force_eV_per_angstrom": 0.085, "relaxation_settled": true, "thickest_mixed_layer_angstrom": 0.0, "contact_atoms": 87, "contact_atoms_over_3.6_angstrom_from_the_semiconductors": 66, "structure_from_the_learned_potential": {"lattice_angstrom": [[4.002, 8.005, 0.0], [-8.005, 8.005, 0.0], [1.472, -7.509, 40.654]], "species": ["Si", "Si", "Si", "Cu", "Cu", "Cu", "Si", "Si", "Si", "Hf", "Hf", "Hf", "Si", "Si", "Si", "Hf", "Hf", "Hf", "Hf", "Hf", "Hf", "Te", "Te", "Te", "Be", "Te", "Te", "Te", "Te", "Be", "Be", "Be", "Be", "Be", "Te", "Te", "Te", "Te", "Te", "Te", "Be", "Be", "Be", "Be", "Be", "Be", "Te", "Te", "Te", "Te", "Te", "Te", "Be", "Be", "Be", "Be", "Be", "Be", "Te", "Te", "Te", "Te", "Te", "Te", "Be", "Be", "Be", "Be", "Be", "Be", "Te", "Te", "Te", "Te", "Te", "Te", "Be", "Be", "Be", "Be", "Be", "Be", "Te", "Te", "Te", "Te", "Te", "Te", "Be", "Be", "Be", "Be", "Be", "Be", "Te", "Te", "Te", "Te", "Te", "Te", "Be", "Be", "Be", "Be", "Be", "Be", "Te", "Te", "Te", "Te", "Te", "Te", "Be", "Be", "Be", "Be", "Be", "Te", "Te", "Te", "Te", "Te", "Te", "Be", "Hf", "Hf", "Hf", "Hf", "Hf", "Hf", "Si", "Si", "Si", "Hf", "Hf", "Hf", "Si", "Si", "Si", "Cu", "Cu", "Cu", "Si", "Si", "Si", "Hf", "Hf", "Hf", "Si", "Si", "Si", "Hf", "Hf", "Hf", "Hf", "Hf", "Hf", "Si", "Si", "Si", "Hf", "Hf", "Hf", "Si", "Si", "Si", "Cu", "Cu", "Cu", "Si", "Si", "Si", "Hf", "Hf", "Hf", "Si", "Si", "Si", "Hf", "Hf", "Hf", "Hf", "Hf", "Hf", "Si", "Si", "Si", "Hf", "Hf", "Hf"], "cartesian_positions_angstrom": [[-2.217, 13.766, -16.206], [3.118, 8.416, -16.185], [0.462, 11.096, -16.175], [-6.486, 7.944, -15.789], [-3.777, 5.28, -15.804], [-1.122, 2.6, -15.73], [-1.317, 4.819, -15.498], [-6.712, 10.154, -15.452], [-4.023, 7.451, -15.453], [-2.096, 11.492, -14.968], [0.588, 8.81, -14.915], [-4.716, 14.138, -14.856], [0.547, 6.215, -14.827], [-2.24, 8.903, -14.771], [-4.932, 11.56, -14.699], [-4.811, 9.182, -13.62], [-1.804, 6.627, -13.625], [0.522, 3.936, -13.571], [-0.139, 0.841, -13.5], [-2.919, 3.736, -13.541], [-5.674, 6.295, -13.472], [-1.508, 11.641, -12.321], [1.169, 9.228, -12.191], [-4.194, 14.362, -11.937], [-6.34, 8.188, -11.363], [-3.586, 6.231, -11.546], [-0.005, 5.878, -11.358], [0.263, 2.293, -11.088], [-4.139, 10.11, -11.068], [2.046, 6.077, -10.017], [-1.862, 1.995, -9.95], [-1.882, 5.905, -9.815], [-5.927, 10.138, -9.516], [-2.407, 10.014, -9.468], [2.038, 8.024, -8.556], [-2.005, 12.092, -8.513], [-6.032, 7.932, -8.626], [-2.09, 3.931, -8.485], [-1.931, 7.93, -8.467], [2.047, 4.207, -8.396], [-0.024, 4.028, -7.074], [-7.967, 7.996, -7.118], [-4.02, 7.967, -7.125], [0.05, 8.008, -7.047], [-0.096, 11.97, -7.056], [-3.921, 12.048, -7.024], [0.011, 2.001, -5.692], [-0.008, 6.008, -5.65], [0.006, 9.991, -5.648], [-4.008, 5.99, -5.673], [-4.013, 9.988, -5.688], [-3.989, 14.043, -5.637], [-2.001, 14.008, -4.245], [-6.004, 10.006, -4.245], [2.001, 6.004, -4.245], [-2.001, 2.001, -4.245], [-2.001, 6.004, -4.245], [-2.001, 10.006, -4.245], [-6.004, 8.005, -2.83], [-6.004, 12.007, -2.83], [2.001, 8.005, -2.83], [-2.001, 4.002, -2.83], [-2.001, 8.005, -2.83], [-2.001, 12.007, -2.83], [-4.002, 4.002, -1.415], [-4.002, 8.005, -1.415], [-4.002, 12.007, -1.415], [0.0, 0.0, -1.415], [0.0, 4.002, -1.415], [0.0, 8.005, -1.415], [-4.002, 6.004, 0.0], [-4.002, 10.006, 0.0], [-4.002, 14.008, 0.0], [0.0, 2.001, 0.0], [0.0, 6.004, 0.0], [0.0, 10.006, 0.0], [-2.001, 2.001, 1.415], [-2.001, 6.004, 1.415], [-2.001, 10.006, 1.415], [-6.004, 6.004, 1.415], [-6.004, 10.006, 1.415], [2.001, 6.004, 1.415], [-2.001, 4.002, 2.83], [-2.001, 8.005, 2.83], [-2.001, 12.007, 2.83], [-6.004, 8.005, 2.83], [-6.004, 12.007, 2.83], [2.001, 8.005, 2.83], [0.0, 0.0, 4.245], [0.0, 4.002, 4.245], [0.0, 8.005, 4.245], [-4.002, 4.002, 4.245], [-4.002, 8.005, 4.245], [-4.002, 12.007, 4.245], [0.006, 2.007, 5.657], [-0.025, 5.991, 5.645], [0.027, 10.012, 5.671], [-4.021, 5.997, 5.677], [-3.99, 10.011, 5.654], [-4.02, 14.005, 5.66], [1.956, 5.956, 7.028], [-5.999, 9.949, 7.064], [-2.0, 6.045, 7.084], [2.032, 10.012, 7.092], [-6.036, 6.095, 7.108], [-1.982, 9.968, 7.074], [2.018, 7.926, 8.462], [-2.037, 12.021, 8.482], [1.977, 3.969, 8.506], [-5.892, 8.058, 8.524], [-1.977, 4.028, 8.566], [-2.084, 7.998, 8.499], [-7.894, 7.872, 9.734], [-0.054, 8.339, 9.512], [-4.039, 12.065, 9.882], [-0.058, 12.084, 9.877], [0.059, 3.901, 10.012], [-0.532, 1.787, 11.23], [-3.63, 6.162, 11.289], [-3.568, 13.999, 11.281], [-0.32, 9.998, 11.26], [0.549, 5.528, 11.816], [-4.512, 10.427, 11.751], [-2.248, 10.015, 12.759], [-1.404, 13.187, 13.364], [-1.82, 5.536, 13.387], [1.015, 2.882, 13.382], [-4.355, 8.104, 13.396], [-2.442, 2.537, 13.401], [-7.86, 7.883, 13.431], [1.593, 8.221, 14.53], [-1.113, 10.881, 14.553], [-3.818, 13.534, 14.596], [1.414, 5.619, 14.672], [-3.919, 10.936, 14.673], [-1.317, 8.26, 14.674], [-3.321, 4.279, 15.238], [-5.985, 6.929, 15.275], [-0.59, 1.634, 15.284], [-6.161, 9.155, 15.555], [-0.849, 3.833, 15.594], [-3.555, 6.469, 15.621], [1.565, 3.347, 16.014], [-1.089, 6.019, 16.006], [-3.772, 8.665, 16.034], [0.848, 10.034, 16.621], [-1.825, 12.689, 16.649], [3.521, 7.378, 16.648], [0.707, 7.438, 16.656], [-1.982, 10.09, 16.664], [-4.645, 12.772, 16.689], [-1.803, 7.785, 17.91], [-4.484, 10.454, 17.91], [0.852, 5.129, 17.902], [0.026, 2.171, 17.967], [-2.648, 4.834, 17.946], [-5.312, 7.496, 17.965], [-2.481, 2.529, 19.181], [-5.144, 5.188, 19.189], [-7.811, 7.864, 19.191], [1.374, 7.925, 19.217], [-1.296, 10.585, 19.211], [-3.962, 13.258, 19.228], [-0.688, 3.936, 19.87], [-3.348, 6.597, 19.867], [-6.015, 9.272, 19.874], [-0.922, 6.13, 20.226], [-3.586, 8.793, 20.226], [1.743, 3.462, 20.229], [-1.163, 8.324, 20.58], [-3.838, 10.986, 20.579], [1.501, 5.658, 20.579], [-3.226, 4.334, 21.229], [-5.887, 6.999, 21.218], [-0.559, 1.669, 21.226], [0.627, 9.733, 21.263], [-2.043, 12.393, 21.255], [3.296, 7.064, 21.258], [-1.878, 10.088, 22.497], [-4.54, 12.759, 22.491], [0.803, 7.425, 22.502], [-0.035, 4.477, 22.544], [-2.689, 7.138, 22.55], [-5.363, 9.815, 22.558], [-2.564, 4.824, 23.787], [-5.184, 7.488, 23.747], [0.131, 2.16, 23.762], [1.289, 10.222, 23.822], [-1.355, 12.879, 23.792], [-4.017, 15.567, 23.788]]}, "structure_relaxed_in_r2scan": {"lattice_angstrom": [[4.002, 8.005, 0.0], [-8.005, 8.005, 0.0], [1.513, -7.522, 40.661]], "species": ["Si", "Si", "Si", "Cu", "Cu", "Cu", "Si", "Si", "Si", "Hf", "Hf", "Hf", "Si", "Si", "Si", "Hf", "Hf", "Hf", "Hf", "Hf", "Hf", "Te", "Te", "Te", "Be", "Te", "Te", "Te", "Te", "Be", "Be", "Be", "Be", "Be", "Te", "Te", "Te", "Te", "Te", "Te", "Be", "Be", "Be", "Be", "Be", "Be", "Te", "Te", "Te", "Te", "Te", "Te", "Be", "Be", "Be", "Be", "Be", "Be", "Te", "Te", "Te", "Te", "Te", "Te", "Be", "Be", "Be", "Be", "Be", "Be", "Te", "Te", "Te", "Te", "Te", "Te", "Be", "Be", "Be", "Be", "Be", "Be", "Te", "Te", "Te", "Te", "Te", "Te", "Be", "Be", "Be", "Be", "Be", "Be", "Te", "Te", "Te", "Te", "Te", "Te", "Be", "Be", "Be", "Be", "Be", "Be", "Te", "Te", "Te", "Te", "Te", "Te", "Be", "Be", "Be", "Be", "Be", "Te", "Te", "Te", "Te", "Te", "Te", "Be", "Hf", "Hf", "Hf", "Hf", "Hf", "Hf", "Si", "Si", "Si", "Hf", "Hf", "Hf", "Si", "Si", "Si", "Cu", "Cu", "Cu", "Si", "Si", "Si", "Hf", "Hf", "Hf", "Si", "Si", "Si", "Hf", "Hf", "Hf", "Hf", "Hf", "Hf", "Si", "Si", "Si", "Hf", "Hf", "Hf", "Si", "Si", "Si", "Cu", "Cu", "Cu", "Si", "Si", "Si", "Hf", "Hf", "Hf", "Si", "Si", "Si", "Hf", "Hf", "Hf", "Hf", "Hf", "Hf", "Si", "Si", "Si", "Hf", "Hf", "Hf"], "cartesian_positions_angstrom": [[-2.248, 13.767, -16.233], [3.102, 8.424, -16.209], [0.44, 11.107, -16.227], [-6.502, 7.952, -15.822], [-3.795, 5.296, -15.78], [-1.135, 2.618, -15.747], [-1.321, 4.843, -15.494], [-6.727, 10.171, -15.468], [-4.047, 7.484, -15.455], [-2.069, 11.5, -14.992], [0.596, 8.833, -14.953], [-4.735, 14.139, -14.895], [0.54, 6.247, -14.774], [-2.242, 8.921, -14.757], [-4.914, 11.567, -14.708], [-4.857, 9.201, -13.621], [-1.871, 6.626, -13.64], [0.521, 3.937, -13.56], [-0.184, 0.872, -13.539], [-2.963, 3.726, -13.57], [-5.713, 6.313, -13.517], [-1.55, 11.691, -12.305], [1.162, 9.278, -12.179], [-4.228, 14.362, -11.954], [-6.419, 8.143, -11.427], [-3.622, 6.187, -11.543], [-0.043, 5.921, -11.356], [0.321, 2.292, -11.08], [-4.087, 10.031, -11.053], [2.033, 6.06, -10.034], [-1.8, 1.986, -9.938], [-1.887, 5.903, -9.819], [-5.883, 10.112, -9.524], [-2.366, 9.998, -9.463], [2.049, 8.01, -8.559], [-1.998, 12.086, -8.501], [-6.025, 7.938, -8.579], [-2.069, 3.93, -8.481], [-1.938, 7.92, -8.446], [2.058, 4.187, -8.404], [-0.009, 4.021, -7.074], [-7.958, 8.001, -7.104], [-4.032, 7.967, -7.097], [0.054, 8.003, -7.054], [-0.08, 11.965, -7.056], [-3.923, 12.043, -7.023], [0.008, 2.004, -5.68], [-0.001, 6.006, -5.653], [0.008, 9.987, -5.645], [-4.006, 5.985, -5.663], [-4.01, 9.991, -5.673], [-3.989, 14.038, -5.634], [-2.001, 14.008, -4.245], [-6.004, 10.006, -4.245], [2.001, 6.004, -4.245], [-2.001, 2.001, -4.245], [-2.001, 6.004, -4.245], [-2.001, 10.006, -4.245], [-6.004, 8.005, -2.83], [-6.004, 12.007, -2.83], [2.001, 8.005, -2.83], [-2.001, 4.002, -2.83], [-2.001, 8.005, -2.83], [-2.001, 12.007, -2.83], [-4.002, 4.002, -1.415], [-4.002, 8.005, -1.415], [-4.002, 12.007, -1.415], [0.0, 0.0, -1.415], [0.0, 4.002, -1.415], [0.0, 8.005, -1.415], [-4.002, 6.004, 0.0], [-4.002, 10.006, 0.0], [-4.002, 14.008, 0.0], [0.0, 2.001, 0.0], [0.0, 6.004, 0.0], [0.0, 10.006, 0.0], [-2.001, 2.001, 1.415], [-2.001, 6.004, 1.415], [-2.001, 10.006, 1.415], [-6.004, 6.004, 1.415], [-6.004, 10.006, 1.415], [2.001, 6.004, 1.415], [-2.001, 4.002, 2.83], [-2.001, 8.005, 2.83], [-2.001, 12.007, 2.83], [-6.004, 8.005, 2.83], [-6.004, 12.007, 2.83], [2.001, 8.005, 2.83], [0.0, 0.0, 4.245], [0.0, 4.002, 4.245], [0.0, 8.005, 4.245], [-4.002, 4.002, 4.245], [-4.002, 8.005, 4.245], [-4.002, 12.007, 4.245], [0.006, 2.012, 5.652], [-0.022, 5.989, 5.639], [0.019, 10.015, 5.663], [-4.016, 6.0, 5.668], [-3.992, 10.014, 5.648], [-4.02, 14.004, 5.657], [1.957, 5.956, 7.032], [-5.999, 9.962, 7.06], [-1.997, 6.049, 7.073], [2.029, 10.015, 7.075], [-6.034, 6.098, 7.095], [-1.987, 9.975, 7.064], [2.013, 7.936, 8.445], [-2.032, 12.023, 8.462], [1.974, 3.974, 8.519], [-5.912, 8.067, 8.498], [-1.978, 4.029, 8.546], [-2.089, 8.003, 8.483], [-7.906, 7.878, 9.728], [-0.055, 8.333, 9.52], [-4.022, 12.079, 9.885], [-0.046, 12.079, 9.851], [0.035, 3.902, 10.026], [-0.528, 1.786, 11.247], [-3.671, 6.158, 11.277], [-3.58, 14.025, 11.252], [-0.336, 10.013, 11.245], [0.531, 5.545, 11.83], [-4.535, 10.416, 11.756], [-2.234, 10.066, 12.756], [-1.409, 13.168, 13.372], [-1.857, 5.56, 13.367], [1.043, 2.838, 13.395], [-4.376, 8.108, 13.404], [-2.466, 2.535, 13.399], [-7.859, 7.867, 13.439], [1.574, 8.217, 14.537], [-1.084, 10.884, 14.587], [-3.842, 13.508, 14.572], [1.384, 5.629, 14.703], [-3.887, 10.92, 14.7], [-1.327, 8.266, 14.689], [-3.291, 4.274, 15.267], [-6.011, 6.917, 15.293], [-0.588, 1.622, 15.289], [-6.16, 9.155, 15.583], [-0.839, 3.84, 15.566], [-3.579, 6.466, 15.6], [1.571, 3.352, 16.018], [-1.115, 6.019, 16.025], [-3.787, 8.664, 16.048], [0.867, 10.037, 16.621], [-1.813, 12.689, 16.649], [3.537, 7.359, 16.642], [0.704, 7.439, 16.68], [-1.979, 10.086, 16.677], [-4.636, 12.767, 16.716], [-1.804, 7.786, 17.918], [-4.48, 10.455, 17.915], [0.862, 5.129, 17.902], [0.033, 2.156, 17.964], [-2.638, 4.821, 17.961], [-5.308, 7.486, 17.973], [-2.469, 2.52, 19.178], [-5.131, 5.182, 19.184], [-7.806, 7.856, 19.184], [1.359, 7.921, 19.23], [-1.306, 10.582, 19.226], [-3.964, 13.253, 19.246], [-0.664, 3.932, 19.866], [-3.332, 6.595, 19.868], [-6.003, 9.266, 19.877], [-0.915, 6.127, 20.228], [-3.584, 8.793, 20.222], [1.757, 3.462, 20.22], [-1.166, 8.323, 20.589], [-3.829, 10.991, 20.592], [1.507, 5.657, 20.59], [-3.194, 4.329, 21.216], [-5.858, 6.999, 21.211], [-0.525, 1.664, 21.216], [0.637, 9.733, 21.272], [-2.027, 12.399, 21.27], [3.308, 7.066, 21.271], [-1.867, 10.1, 22.493], [-4.513, 12.769, 22.496], [0.811, 7.431, 22.495], [-0.026, 4.462, 22.542], [-2.687, 7.13, 22.555], [-5.353, 9.802, 22.552], [-2.54, 4.814, 23.765], [-5.18, 7.478, 23.746], [0.147, 2.149, 23.75], [1.307, 10.218, 23.826], [-1.35, 12.881, 23.819], [-4.023, 15.566, 23.804]]}}], "notes_on_the_results": {"notes": ["in cell 1 the two interfaces together are rich in the semiconductor's anions, as the search could choose among a face's endings and add atoms; a real contact with fewer to draw on could have another barrier", "the search could add or remove atoms at the chemical potentials given, as if from a reservoir, and the interface energy includes what that gained; had the two crystals been their only source, with pure elements left over, the same cells would give 2.00 J/m², or less if those elements reacted in turn"]}, "run_times": ["structure search with the learned potential PET-MAD (190 atoms): 814 s on 16 vCPUs (AMD EPYC).", "r²SCAN relaxation in our DFT code (190 atoms): 302 s on 16 vCPUs (AMD EPYC).", "r²SCAN single point in our DFT code (190 atoms): 1,191 s on 60 vCPUs (AMD EPYC)."]}